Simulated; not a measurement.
{"formula": "SrCaMnRuO6", "space_group": "P2_1", "property": "magnetic ground state among collinear orders", "method": {"name": "r²SCAN+U (U = 1.7 eV on Mn)", "program": "dft", "known_error": "On oxides and halides with a U in our tests, it told rightly whether a magnet has a net moment or is an antiferromagnet in 158 of 184, missed measured ordered moments by 0.3 μB on average, and gave an order to 10 of 11 that really have none. Its competing phases and elements may have used one too. Put on one zero, their energies agreed within 0.13 meV per atom in nine of ten, but about one magnetic run in fifty ended in another state."}, "notes": ["The moments are spins alone, and a site's is that within a sphere whose radius is about 0.4 of its atom's shortest bond. That holds only a third to three quarters of a 4d or 5d ion's spin.", "A label such as O1 counts that element's sites, in the structure's order.", "The polarisation is averaged over about 0.1 eV."], "caution": "Some of these results are doubtful; see the notes after them.", "values": {"magnetic_order": "ferrimagnetic", "kind_of_order_is_decided_in_this_method": true, "net_moment_μB_per_formula_unit": 1.0, "magnetisation_T": 0.1, "site_moments_μB": {"Mn": 3.21, "Ru": -1.39, "O1": -0.15, "O2": -0.14, "O3": -0.11, "O4": -0.11, "O5": -0.14, "O6": -0.13}, "spin_polarisation_at_fermi_level_percent": 100, "whole_band_gap_of_the_insulating_spin_eV": 2.02, "list_of_orders": [{"order": "the ground state's order (spins opposed in all of the Mn–Ru pairs at 3.71 Å, all at 3.85 Å, all at 3.93 Å and all at 3.96 Å)", "energy_meV_per_magnetic_atom": -91}, {"order": "spins opposed in none of the Mn–Ru pairs at 3.71 Å, all at 3.85 Å, all at 3.93 Å and all at 3.96 Å", "energy_meV_per_magnetic_atom": -86}, {"order": "spins opposed in none of the Mn–Ru pairs at 3.71 Å, none at 3.85 Å, all at 3.93 Å and all at 3.96 Å", "energy_meV_per_magnetic_atom": -74}, {"order": "spins opposed in all of the Mn–Ru pairs at 3.71 Å, all at 3.85 Å, none at 3.93 Å and all at 3.96 Å", "energy_meV_per_magnetic_atom": -72}, {"order": "parallel spins", "energy_meV_per_magnetic_atom": 0}]}, "structure": {"cell": {"a": 5.506, "b": 5.547, "c": 7.593, "beta": 90.4}, "sites": [["Sr", "2a", 0.2451, 0, 0.0001], ["Ca", "2a", 0.2582, 0.0729, 0.4997], ["Mn", "2a", 0.2481, 0.5308, 0.7462], ["Ru", "2a", 0.2483, 0.5302, 0.2548], ["O", "2a", 0.0278, 0.2425, 0.7801], ["O", "2a", 0.0401, 0.2506, 0.2209], ["O", "2a", 0.1685, 0.5085, 0.5043], ["O", "2a", 0.3104, 0.5381, 0.9966], ["O", "2a", 0.461, 0.8085, 0.2966], ["O", "2a", 0.4704, 0.8179, 0.704]], "relaxed_in": "r²SCAN+U (U = 1.7 eV on Mn)", "starting_structure": "a calculated one from the Materials Project"}, "ground_state": {"method": "r²SCAN+U", "program": "dft", "energy_above_hull_meV_per_atom": 19}, "notes_on_the_results": {"notes": ["By their coarse meshes of k-points, the list's energies can be several meV off.", "Spins are opposed in all of the Mn–Ru pairs at 3.73 Å and in all at 3.86 Å. The pairs that O bridges at over 140° are Mn–O–Ru at 3.73 to 3.92 Å (153 to 160°), all opposed.", "This is the lowest state found from 18 collinear starts. The list's distances and energies, per Mn or Ru atom, are from rougher runs with fewer k-points, on the structure relaxed from parallel spins. With the two compared states relaxed and with the full k-points, this state lies 105 meV per Mn or Ru atom below parallel spins. The list leaves out further states, from −70 up.", "The electrons with a U may settle in several states, and this is the lowest that a search found in this cell.", "It is a half-metal, with its gap in the minority spin.", "The crystal comes out as a metal with its U, which suits insulators: a U favours moments, and an order of charges or orbitals that would open a gap can be missed.", "The ground state leaves out spin–orbit coupling, which is strong on Ru, and can change or remove the moments, and with them the order and any gap."]}}